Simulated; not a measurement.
{"formula": "NaNbO3", "space_group": "Pbcm", "property": "relaxed structure and ground state", "method": {"name": "PBE+D3", "program": "dft", "in_general": "The crystal is relaxed with density functional theory in a plane-wave PAW code, using PBE+D3, with spin. That is PBE, a GGA functional, with the D3(BJ) correction for dispersion forces. DFT starts from a learned potential's guess (PET-MAD or PET-OMat) where that lies near the starting structure, and from the starting structure too where the guess goes far. A few collinear magnetic orders are tried wherever a moment survives, and the relaxation keeps the starting symmetry unless such an order lowers it. All this is at 0 K, for perfectly ordered crystals, without zero-point energy, spin–orbit coupling or a Hubbard U."}, "values": {"volume_Å3_per_atom": 11.91, "density_g_per_cm3": 4.57, "formation_energy_eV_per_atom": -2.545, "band_gap_eV": 2.49, "least_direct_gap_eV": 2.49, "magnetic_order": "none"}, "structure": {"cell": {"a": 5.511, "b": 5.587, "c": 15.475}, "sites": [["Na", "4c", 0.2574, 0.25, 0], ["Na", "4d", 0.2594, 0.205, 0.25], ["Nb", "8e", 0.2439, 0.7238, 0.1252], ["O", "4c", 0.6818, 0.25, 0], ["O", "4d", 0.1802, 0.7747, 0.25], ["O", "8e", 0.0413, 0.0443, 0.1076], ["O", "8e", 0.4579, 0.0346, 0.6431]], "relaxed_in": "PBE+D3", "starting_structure": "a measured one from the Crystallography Open Database", "before_relaxation": {"space_group": "Pbcm", "cell": {"a": 5.501, "b": 5.562, "c": 15.537}, "sites": [["Na", "4c", 0.229, 0.25, 0], ["Na", "4d", 0.229, 0.217, 0.25], ["Nb", "8e", 0.2531, 0.7344, 0.1251], ["O", "4c", 0.678, 0.25, 0], ["O", "4d", 0.213, 0.778, 0.25], ["O", "8e", 0.035, 0.022, 0.113], ["O", "8e", 0.477, 0.051, 0.651]]}}, "measured": ["Measured at an unlisted temperature: a = 5.501 Å, b = 5.562 Å and c = 15.537 Å (Mishchuk et al., Inorganic Materials, 2004; COD 9014348). The relaxed volume is 0.2% larger. In the measured cell, the relaxed fractional coordinates put every atom within 0.19 Å of its measured place."], "notes_on_the_results": {"notes": ["Relaxed NaNbO₃: space group Pbcm, 40 atoms in the primitive cell, 11.91 Å³ per atom, 4.57 g/cm³", "Neighbours: Na1 has 9 O (3 at 2.34 to 2.35 and 6 at 2.75 to 2.86 Å) [3 more O at 3.15 to 3.17 Å]. Na2 has 8 O at 2.44 to 2.67 Å [1 more O at 3.11 Å]. Nb has 6 O at 1.88 to 2.14 Å [NbO₆ octahedron, uneven bonds, angles 84 to 98°]. O1 has 2 Nb at 1.99 Å (156° apart) and 3 Na (1 at 2.34 and 2 at 2.81 Å). O2 has 2 Nb at 1.98 Å (154° apart) and 2 Na at 2.44 and 2.45 Å. O3 has 2 Nb at 1.88 and 2.13 Å (150° apart) and 3 Na (1 at 2.35, 1 at 2.67 and 1 at 2.86 Å). O4 has 2 Nb at 1.88 and 2.14 Å (161° apart) and 3 Na (1 at 2.46, 1 at 2.64 and 1 at 2.75 Å). The shortest Na–Nb distance is 3.28 Å, Na–Na 3.85 Å and Nb–Nb 3.86 Å.", "DFT ends in this structure both from the starting structure and from a learned potential's guess.", "Formation energy: −2.545 eV per atom, from bcc Na (space group Im-3m), bcc Nb (space group Im-3m) and O₂ molecules.", "Magnetism: no moments survive from a start with parallel spins.", "Band gap (PBE+D3): 2.49 eV, direct, at Γ. The valence bands are as high at the zone-boundary point k = (0.5, 0.5, 0), to within 0.01 eV. Here k is in the reciprocal axes of the conventional cell."]}, "run_times": {"this_calculation": ["The learned potential PET-MAD, first guess at the structure, which DFT may not use (40 atoms): 10 s on 4 vCPUs (AMD EPYC).", "PBE+D3 single point, 2 runs (40 atoms, 18 k-points, spin-polarised): 24 s each on 4 vCPUs (AMD EPYC).", "PBE+D3 single point (40 atoms, 100 k-points): 8 s on 16 vCPUs (AMD EPYC).", "PBE+D3 relaxation (40 atoms, 18 k-points, 6 steps): 8 s on 16 vCPUs (AMD EPYC).", "PBE+D3 relaxation (40 atoms, 12 k-points, 8 steps): 25 s on 4 vCPUs (AMD EPYC).", "PBE+D3 single point with band energies, 2 runs (40 atoms, 18 k-points): 12 s (bands at 48 k-points) and 54 s (bands at 37 k-points) on 16 vCPUs.", "s-dftd3, D3 dispersion energies at several volumes (40 atoms): 2 s on 4 vCPUs (AMD EPYC).", "Together these used 28 vCPU-minutes."]}}